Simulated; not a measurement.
{"formula": "Sr2BiRhO6", "space_group": "C2/m", "property": "electronic permittivity and Born charges", "method": {"name": "HSE06 perturbation theory, with the ions held, on the structure from r²SCAN", "program": "dft", "known_error": "In our tests of HSE06 on 19 crystals without moments, the electronic permittivity was typically 2% from the measured one, and at worst 35% too low."}, "notes": ["The indices and the reflectance, at normal incidence, hold well below the gap and above the vibrations, and the polarisability is by Clausius and Mossotti's relation. A single permittivity is a mean over directions, and the single index and the reflectance follow from the mean electronic permittivity. The principal indices are listed lowest first, and the birefringence is their spread.", "Tensors have x along a and y in the plane of a and b, and a Born tensor is that of the atom at its site's listed position, with a row for each direction of the field. An element's sites are numbered in the structure's order.", "The structure's stability wasn't tested in HSE06.", "The values leave out spin–orbit coupling."], "caution": "Some of these results are doubtful; see the notes after them.", "structure": {"cell": {"a": 9.889, "b": 5.708, "c": 5.858, "beta": 125.34}, "sites": [["Sr", "4i", 0.2459, 0, 0.7351], ["Bi", "2a", 0, 0, 0], ["Rh", "2d", 0, 0.5, 0.5], ["O", "4i", 0.2575, 0, 0.1673], ["O", "8j", 0.053, 0.2551, 0.3087]], "relaxed_in": "r²SCAN", "starting_structure": "a calculated one, made by putting other elements into a structure from the Materials Project or the Crystallography Open Database and relaxing it with the learned potential PET-OMat"}, "values": {"electronic_permittivity": 7.58, "refractive_index": 2.75, "principal_refractive_indices": [2.661, 2.741, 2.857], "birefringence": 0.196, "reflectance_below_the_gap": 0.218, "electronic_polarisability_Å3_per_formula_unit": 22.1, "electronic_permittivity_tensor": [[7.97, 0, 0.29], [0, 7.08, 0], [0.29, 0, 7.7]], "born_charges_e": [{"site": "Sr", "mean": 2.51, "tensor": [[2.49, 0, -0.18], [0, 2.5, 0], [-0.06, 0, 2.56]]}, {"site": "Bi", "mean": 5.6, "tensor": [[5.31, 0, -0.79], [0, 5.64, 0], [0.39, 0, 5.85]]}, {"site": "Rh", "mean": 2.16, "tensor": [[2.39, 0, 1.56], [0, 2.1, 0], [-2.42, 0, 1.99]]}, {"site": "O1", "mean": -2.02, "tensor": [[-2.01, 0, -1.25], [0, -1.24, 0], [-0.62, 0, -2.83]]}, {"site": "O2", "mean": -2.18, "tensor": [[-2.17, 0.74, 0.52], [1.04, -2.56, -0.52], [0.84, -0.77, -1.82]]}]}, "ground_state": {"method": "r²SCAN", "program": "dft", "energy_above_hull_meV_per_atom": 38, "magnetic_order": "none"}, "notes_on_the_results": {"notes": ["Where the gap without exact exchange is narrow or closed, as it is here, HSE06's electronic permittivity can be far off. In our test on PbS, as HSE06 relaxed it, it was 24% too low.", "The remaining notes are on the crystal's structure and ground state.", "In r²SCAN, a gap as narrow as this crystal's is often half the real one, or less."]}, "run_times": {"this_property": ["HSE06 single point (10 atoms, 4×4×4 k-mesh): 20 s on 16 vCPUs (Intel Xeon).", "HSE06 DFPT permittivity and Born charges with their ground state (10 atoms, 4×4×4 k-mesh, further k-points of its own for the field's response): 5.3 min on 16 vCPUs (Intel Xeon).", "Together these used 91 vCPU-minutes."]}}